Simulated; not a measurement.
{"formula": "Rh7Bi4S4", "space_group": "C2/m", "property": "surface energy and work function", "of": {"face": "(1 1 0)", "terminations": ["2 Rh, with Rh at 1.13 Å beneath it as cut", "Rh, with 2 S at 0.14 Å beneath it as cut"]}, "method": {"name": "r²SCAN on a slab", "program": "dft", "known_error": "In our r²SCAN tests, work functions were 0.2 eV too low on average and up to 0.7 (37 faces of 16 crystals), and five elements' mean surface energies within 21% of measurement; compounds' are untested."}, "notes": ["The surface stress is rough: in our test on one face of a metal, it went from 0.8 to 1.9 N/m with the mesh and the thickness.", "The slab's two sides differ, so its energy and stress are their means, and any pair of numbers is in the order of the terminations.", "The slab is bare and stoichiometric. A learned potential (PET-OMat) chose its cut and starting positions, from which r²SCAN relaxed it, with its middle held. A reconstruction may have been missed, and no other thickness was tried.", "The values leave out spin–orbit coupling."], "caution": "Some of these results are doubtful; see the notes after them.", "structure": {"cell": {"a": 11.505, "b": 7.973, "c": 7.903, "beta": 127.24}, "sites": [["Rh", "2a", 0, 0, 0], ["Rh", "4f", 0.25, 0.25, 0.5], ["Rh", "4h", 0, 0.1888, 0.5], ["Rh", "4i", 0.4763, 0, 0.1574], ["Bi", "4i", 0.247, 0, 0.7507], ["Bi", "4i", 0.3097, 0, 0.3061], ["S", "8j", 0.0063, 0.2125, 0.2124]], "relaxed_in": "r²SCAN", "starting_structure": "a calculated one from the Materials Cloud three-dimensional crystals database, as copied in the data set Massive Atomic Diversity", "slab": {"atoms": 30, "thickness_A": 12.0, "surface_cell": {"a": 7.0, "b": 7.51, "gamma": 65.9}}}, "values": {"mean_surface_energy_J_per_m2": 0.96, "work_function_eV": [4.54, 4.71], "mean_tensile_surface_stress_averaged_over_directions_N_per_m": 0.7, "outer_atoms_move_out_from_slab_middle_A": [{"Rh": -0.56}, {"Rh": -0.49}]}, "ground_state": {"method": "r²SCAN", "program": "dft", "energy_above_hull_meV_per_atom": 8, "magnetic_order": "none"}, "notes_on_the_results": {"notes": ["The cut breaks 10.4 Rh–Bi (2.73 to 2.85 Å), 6.3 Rh–S (2.32 to 2.36 Å) and 4.2 Rh–Rh (2.92 to 3.01 Å) bonds per nm², for the two new faces together.", "Another cut of this face gives 0.82 J/m², as the mean of its two sides.", "Another cut of this face, which the learned potential puts about as low or lower, wasn't calculated to the end or failed a check."]}, "run_times": {"this_property": ["The learned potential PET-OMat, first guess at the structure, which DFT may not use (15 atoms): 9 s on 4 vCPUs (AMD EPYC).", "The learned potential PET-OMat, screening and relaxations of candidate slabs, 3 runs (at most 112 atoms): from 1.8 min (1 face) to 5.3 min (12 faces) on 16 vCPUs (AMD EPYC), summing to 9.2 min.", "r²SCAN relaxation in a fixed cell, 6 runs (cell with vacuum): from 74 s (30 atoms, 25 k-points, 8 steps) to 6.7 min (60 atoms, 18 k-points, 13 steps) on 16 vCPUs (AMD EPYC), summing to 19 min.", "r²SCAN single point, 12 runs: from 36 s (15 atoms, 768 k-points) to 3.0 min (60 atoms, 32 k-points, cell with vacuum) on 16 vCPUs (AMD EPYC), summing to 21 min.", "Together these used 13 vCPU-hours.", "These runs were for 6 cuts of its faces together."]}}